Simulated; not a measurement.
{"formula": "Tl2SeBr4Cl2", "space_group": "I4/mmm", "property": "electric field gradients and quadrupole couplings", "method": {"name": "r²SCAN+rVV10", "program": "dft", "known_error": "In our tests on 74 crystals, 83 quadrupole couplings of various elements lay typically 10% from the measured ones, and within 25% four times in five, though small ones can be far off."}, "notes": ["The gradients are for atoms at rest. Vzz is the tensor's principal value of largest size. A coupling is the size of eQVzz/h, for the isotope's tabulated quadrupole moment Q (Stone, IAEA, INDC(NDS)-0833, 2021).", "Spin–orbit coupling is left out, which can move the gradients at and beside Tl. In our tests it moved some heavy elements' by next to nothing, and Bi's in Bi₂Se₃ by over half.", "We haven't compared a gradient at Tl with measurement, so the known error doesn't cover it.", "The remaining notes are on the crystal's structure and ground state.", "Without spin–orbit coupling, the gap in r²SCAN+rVV10 of a halide of Tl or Pb is typically about 10% too narrow."], "values": {"sites": {"Tl": {"Vzz_1e21_V_per_m2": -2.09, "asymmetry": 0.0}, "Se": {"Vzz_1e21_V_per_m2": 6.83, "asymmetry": 0.0}, "Br": {"Vzz_1e21_V_per_m2": 43.1, "asymmetry": 0.03, "isotope": "79Br", "quadrupole_coupling_size_MHz": 322, "highest_NQR_line_MHz": 161}, "Cl": {"Vzz_1e21_V_per_m2": 20.8, "asymmetry": 0.0, "Vzz_axis": "along c (towards a neighbouring Se)", "isotope": "35Cl", "quadrupole_coupling_size_MHz": 41.1, "highest_NQR_line_MHz": 20.5}}}, "structure": {"cell": {"a": 7.264, "c": 9.838}, "sites": [["Tl", "4d", 0, 0.5, 0.25], ["Se", "2a", 0, 0, 0], ["Br", "8h", 0.2503, 0.2503, 0], ["Cl", "4e", 0, 0, 0.2444]], "relaxed_in": "r²SCAN+rVV10", "starting_structure": "a calculated one, made by putting other elements into a structure from the Materials Project or the Crystallography Open Database and relaxing it with the learned potential PET-OMat"}, "ground_state": {"method": "r²SCAN+rVV10", "program": "dft", "energy_above_hull_meV_per_atom": 2, "magnetic_order": "none"}, "notes_on_the_results": {"notes": ["By Löwdin's projections, Cl's p orbital along the axis of Vzz holds 1.54 electrons, and the two across it 1.91 each on average. These counts move charge from anions to cations, so they compare only between sites with like neighbours, and to about 0.03 electron. In our tests such counts followed large changes of a gradient, but not always those of about 10%.", "The remaining notes are on the crystal's structure and ground state.", "The crystal's relaxation began in space group I4/m with 9 atoms in the primitive cell, and ended within 0.03 Å of the higher symmetry of space group I4/mmm."]}, "run_times": {"this_property": ["r²SCAN+rVV10 single point with electric field gradients (9 atoms, 144 k-points): 19 s on 4 vCPUs (Intel Xeon).", "r²SCAN+rVV10 single point (9 atoms, 144 k-points): 22 s on 4 vCPUs (Intel Xeon).", "Together these used 2.7 vCPU-minutes."]}}